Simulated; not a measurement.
{"formula": "Cs3InO3", "space_group": "P2_1/c", "property": "lattice thermal conductivity", "of": {"temperature_K": 600}, "method": {"name": "the phonons' Boltzmann equation with three-phonon, four-phonon and isotope scattering, and wave-like tunnelling between branches, on forces from r²SCAN+rVV10", "program": "Our DFT code, phono3py 4.13 and FourPhonon 1.3, with our own scripts for the force constants", "known_error": "In our tests near 300 K, some in PBEsol, crystals that were too anharmonic for this method or had imaginary modes came out at 0.3 to 4 times the measured value."}, "notes": ["The crystal is taken as perfectly ordered, and any mixing of its elements on one kind of site, as in a solid solution, would usually lower the conductivity, and greatly if their masses differ widely.", "An element's sites are numbered in the order in which the structure lists them.", "Wavevectors q are in the reciprocal axes of the conventional cell.", "The remaining notes are on the crystal's structure and ground state.", "The gap in r²SCAN+rVV10 is typically 20 to 30% too narrow, by our tests."], "caution": "Some of these results are doubtful; see the notes after them.", "structure": {"cell": {"a": 8.149, "b": 7.226, "c": 11.713, "beta": 95.13}, "sites": [["Cs", "4e", 0.045, 0.1184, 0.1558], ["Cs", "4e", 0.3524, 0.1709, 0.9294], ["Cs", "4e", 0.3751, 0.6789, 0.8063], ["In", "4e", 0.1565, 0.5833, 0.0676], ["O", "4e", 0.0991, 0.0528, 0.4077], ["O", "4e", 0.2497, 0.6596, 0.5412], ["O", "4e", 0.2901, 0.0617, 0.6928]], "relaxed_in": "r²SCAN+rVV10", "starting_structure": "a calculated one from the Materials Project"}, "values": {"conductivity_W_per_m_K": null}, "ground_state": {"method": "r²SCAN+rVV10", "program": "our DFT code", "energy_above_hull_meV_per_atom": 0, "magnetic_order": "none"}, "notes_on_the_results": {"notes": ["The conductivity isn't settled, since in displacements as large as thermal motion's at 600 K the cubic forces are 33.5% of the harmonic ones, and we trust force constants of the lattice at rest only up to 30%. The fitted force constants give no imaginary phonon.", "Its phonons' widths are on average 14.1% of their frequencies, where we trust this perturbation theory only up to 8%. Without four-phonon scattering, whose calculated rates are unsure once they are so high, the mean width would be 9.0%. The solution itself came to 0.52 W/(m K), as a mean over directions. That and the figures below may be far off, and count as no values. In our tests, crystals that were too anharmonic mostly came out at 0.4 to 0.9 times their measured conductivities, but CuI at 4 times. The force constants were fitted to the forces in 70 randomly displaced supercells, with Born charges found by perturbation theory in our DFT code with r²SCAN.", "By direction, the solution came to 0.50 W/(m K) along a, 0.51 along b and 0.55 along c, and its principal values are 0.48, 0.51 and 0.58. The lowest lies 28° from a.", "The heat capacity is 1.64 MJ/(m³ K). In displacements as large as classical thermal motion's, the cubic forces are 33% of the harmonic ones. The strongest bonds set that figure, which says little of a loosely held atom. Over all the modes, most of which carry little heat, the phonons' widths are on average 14.1% of their frequencies, and would be 9.0% without four-phonon scattering. Four-phonon collisions make 22% of the scattering of those that carry the heat.", "Half of the heat is carried by phonons below 25 cm⁻¹, and nine tenths below 118, in a spectrum that reaches 578 and whose widest gap runs from 287 to 406. Half is carried by free paths of over 5.5 nm, in modes that hold 0.64% of the heat capacity. Half is carried by phonons that are faster than 1.4 km/s, and half by those that live longer than 3.7 ps. These medians follow whichever modes still carry the heat, so more scattering can raise them.", "By frequency, in steps of 50 cm⁻¹ from zero, the shares of the heat are 76, 13, 1, 2, 2 and 1%, with 4% above 300. By branch, counted from the lowest at each wavevector, the first 6 carry 23, 24, 19, 3, 2 and 1%, and the other 78 together 27%.", "These are the 8 modes with the largest shares of the heat on this mesh of 175 wavevectors, each with its number of equivalent wavevectors, its frequency, speed and lifetime, and their joint share: branch 3 at q = (0, 1/7, 0), ×2, 19 cm⁻¹, 2.7 km/s, 10 ps, 4.4%; branch 3 at q = (0, 0, 1/5), ×2, 19 cm⁻¹, 3.2 km/s, 8.6 ps, 4.1%; branch 3 at q = (0, 1/7, 1/5), ×4, 26 cm⁻¹, 2.7 km/s, 4.8 ps, 3.4%; branch 1 at q = (0, 0, 1/5), ×2, 9 cm⁻¹, 1.6 km/s, 25 ps, 3.0%; branch 3 at q = (1/5, 0, 0), ×2, 25 cm⁻¹, 2.9 km/s, 4.1 ps, 2.6%; branch 2 at q = (0, 0, 1/5), ×2, 10 cm⁻¹, 1.8 km/s, 16 ps, 2.5%; branch 2 at q = (0, 1/7, 1/5), ×4, 14 cm⁻¹, 1.6 km/s, 10 ps, 2.4%; branch 2 at q = (0, 1/7, 0), ×2, 11 cm⁻¹, 1.6 km/s, 16 ps, 2.4%. The modes nearest Γ also stand for the longer waves that the mesh misses, so their shares, and those of the lowest frequencies, depend on the mesh. The four-phonon rates are sampled at random, so the lifetime and share of a mode that is scattered mostly that way can be far off.", "It would be 13% higher without four-phonon scattering, the same with one isotope of each element, and the same by relaxation times, which treat every collision as resisting the flow. Tunnelling between modes gives 60% of it, or 0.31 W/(m K), which is left out of the shares of the heat above. Our own correction for the longest sound waves, which phono3py's mesh samples poorly, gives 7% of the conductivity. In grains of 100 nm, whose walls scatter every phonon, it is 0.50 W/(m K), or 96% as much. That includes 0.31 W/(m K) of tunnelling, which was calculated again with the walls' scattering added to the modes' widths. Of the heat in those grains, tunnelling aside, half is carried below 26 cm⁻¹ and nine tenths below 164, and the lowest three branches carry 63%. With tunnelling, the conductivity within such a grain is 0.49 W/(m K) along a, 0.49 along b and 0.52 along c. Tunnelling isn't calculated again for the mean values without four-phonon scattering and with one isotope of each element, but is held at 0.31 W/(m K).", "By the fitted force constants, the lowest optical mode at Γ is 36 cm⁻¹, with 90% of its kinetic energy on Cs (47% on Cs3 and 22% on Cs1); and the lowest mode of the waves that double the cell, at q = (1/2, 0, 0), is 15 cm⁻¹, moving the atoms mostly along b, with 71% of its kinetic energy on Cs (31% on Cs1 and 24% on Cs2) and 20% on In. Under 40 cm⁻¹ the fit can be off by tens of cm⁻¹, and can hide a weak instability. A mode can be low because its atoms are heavy, so these shares needn't show which atom is held most loosely.", "At 600 K its phonons are strongly damped. Heat then also shifts their frequencies, which is left out, and can change the value by a third or more.", "A separate calculation of its harmonic spectrum, by frozen waves, found no imaginary mode at its own wavevectors.", "The remaining notes are on the crystal's structure and ground state.", "An estimate puts this formula's other structure higher. It rests on a stored DFT result in ABINIT's r²SCAN, shifted by a fit to the scale of our DFT code's r²SCAN+rVV10. Only the shift depends on a structure that a learned potential relaxed."]}, "run_times": {"this_property": ["Drawing of randomly displaced supercells: 3 s on 4 vCPUs (AMD EPYC).", "Our DFT code, r²SCAN+rVV10 single point, 74 runs: from 8 s (84 atoms, 2 k-points) to 66 s (140 atoms, 2 k-points) on 16 vCPUs, summing to 30 min.", "Our DFT code, r²SCAN DFPT permittivity and Born charges with their ground state (28 atoms, 24 k-points, further k-points of its own for the field's response): 57 s on 16 vCPUs (Intel Xeon).", "phono3py and FourPhonon, phonon Boltzmann transport with three-phonon scattering and randomly sampled four-phonon processes, after a fit of force constants to given forces (28 atoms, 175 three-phonon q-points): 11 min on 16 vCPUs (AMD EPYC).", "Together these used 11 vCPU-hours."]}}